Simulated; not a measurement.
{"formula": "La2ZnPdO6", "space_group": "P2_1/c", "property": "point defect", "of": {"defect": "Pd on La's site"}, "method": {"name": "r²SCAN supercell at one k-point, searched from several starting structures in PBEsol, relaxed in VASP, given its energies by single points in our DFT code, corrected for its size, and set against HSE06's band edges", "program": "VASP 6.6.1 for the supercells' structures, with our DFT code for their energies, our DFT code for the band edges and the permittivity, and pydefect 0.10.1 for the correction", "known_error": "This sort of defect wasn't checked systematically, but donors' levels deeper than 0.1 eV were 0.4 eV from measured ones on average, and anion vacancies' 0.6 eV; formation energies were 0.5 eV off for Schottky and Frenkel pairs, nearly all in halides, and a like calculation of neutral oxygen vacancies was 0.8 eV off. All those tests but the oxygen vacancies' had VASP's energies for the supercells, and not our DFT code's. The cells weren't relaxed again in our DFT code, which would usually change the energies only slightly. A capture's relaxation and emission peak are more sensitive to that."}, "notes": ["Charges from +3 to −1 were calculated, in a supercell of 80 atoms whose images lie 11.2 Å apart. There, at one mean-value k-point, away from Γ, VASP relaxed 20 defect structures with PBEsol, and then, with r²SCAN, the best at each charge that the defect held. A relaxation stops, often at its first step in the second functional, once it is predicted to gain under 4 meV more in the first or 8 meV in the second, and that gain is counted. One that runs out of steps may have up to 50 meV left. The size correction (after Kumagai and Oba) uses a static permittivity of 22 to 23 by axis.", "Where Pd has a partly filled d or f shell, its levels are less sure, since r²SCAN misplaces such a shell.", "The remaining notes are on the crystal's structure and ground state.", "The gap of an oxide of Zn, Cd, In or tetravalent Sn in r²SCAN is often half the real one."], "caution": "Some of these results are doubtful; see the notes after them.", "values": {"host_band_gap_eV": 2.94, "stable_charges": [1, 0, -1], "transition_levels": [{"charges": "+1/0", "above_valence_band_eV": 1.33, "below_conduction_band_eV": 1.61}, {"charges": "0/-1", "above_valence_band_eV": 1.72, "below_conduction_band_eV": 1.21}], "formation_energy_with_fermi_level_at_valence_band_top_eV": {"+3": 2.08, "+2": 2.07, "+1": 1.88, "0": 3.21, "-1": 4.93}, "formation_energy_with_fermi_level_in_mid_gap_eV": 3.21, "growth_for_these_energies": {"chemical_potentials_from_elements_at_0_K_eV": {"Pd": -0.65, "La": -7.79}, "in_equilibrium_with": ["solid ZnO from the Materials Project", "solid La₂Pd₂O₅ from the Materials Project", "solid La₂O₃ from the Materials Project"]}, "unpaired_electrons": {"+1": 0, "0": 1, "-1": 0}, "capture_of_a_carrier": {"charge_before": 1, "captures": "electron", "zero_phonon_line_eV": 1.61, "relaxation_energy_eV": 0.88, "mean_phonon_energy_meV": 38, "huang_rhys_factor": 23.0, "classical_barrier_to_nonradiative_capture_eV": 0.15, "emission_peak_if_radiative_eV": 0.72, "emission_width_at_300_K_eV": 0.55}}, "structure": {"cell": {"a": 5.583, "b": 5.652, "c": 9.673, "beta": 125.22}, "sites": [["La", "4e", 0.2594, 0.0451, 0.7496], ["Zn", "2a", 0, 0, 0], ["Pd", "2d", 0.5, 0, 0.5], ["O", "4e", 0.169, 0.0186, 0.253], ["O", "4e", 0.2573, 0.7064, 0.0448], ["O", "4e", 0.3409, 0.213, 0.0456]], "relaxed_in": "r²SCAN", "starting_structure": "a calculated one from the Alexandria database"}, "ground_state": {"method": "r²SCAN", "program": "our DFT code", "energy_above_hull_meV_per_atom": 0, "magnetic_order": "none"}, "notes_on_the_results": {"notes": ["Aligned by the mean electrostatic potential, HSE06's valence-band top lies 0.97 eV below r²SCAN's, and its conduction-band bottom 0.30 eV above r²SCAN's, whose gap is 1.67 eV with the supercell's settings. Unless it is said below, a deep level stays put while those edges move, so its depth changes by that edge's shift.", "The formation energies and levels are from single points in our DFT code with r²SCAN, at the same k-point, on the structures that VASP relaxed: the perfect cell's and the defect's at charges of +3, +2, +1, 0 and −1. The elements' energies are our DFT code's too, as the chemical potentials are. The structures, the spins, the orbitals that decide which states count and the relaxation that follows a capture are VASP's. So are r²SCAN's own gap and band edges above, and the energy by which the perfect crystal traps a carrier, which therefore compares only roughly with the energies here.", "At a charge of +1, it has 6 O at 2.06 to 2.29 Å, where La had 8 O at 2.40 to 2.79 Å (of which 2 O are now 3.23 to 3.35 Å away), and lies 0.5 Å off the site. At a charge of 0, with one unpaired electron and 60% of the atoms' spin on one Pd, it has 5 O at 2.07 to 2.37 Å, where La had 8 O at 2.40 to 2.79 Å (of which 3 O are now 2.82 to 3.36 Å away), and lies 0.6 Å off the site. At a charge of −1, it has 4 O at 2.04 to 2.09 Å, where La had 8 O at 2.40 to 2.79 Å (of which 4 O are now 3.24 to 3.57 Å away), and lies 0.9 Å off the site.", "At a charge of +3 it or the atoms near it can rearrange, but the best such structure that was found misses being stable by 0.20 eV where it comes nearest: it has 7 O at 2.04 to 2.81 Å, where La had 8 O at 2.40 to 2.79 Å (of which 1 O is now 3.10 Å away), and lies 0.5 Å off the site, and one O atom has moved 1.1 Å towards the defect's site, and two O have formed a bond of 1.47 Å.", "By these energies the crystal can't form from O₂ at 1000 K and 1 bar (−1.10 eV for O), so the growth that needs the least of that gas is taken, whether or not it is the best.", "At a charge of +1 the defect can capture an electron from the conduction-band bottom, which frees 1.61 eV. The atoms then move, by 3.9 amu^½ Å in mass-weighted distance, and give 0.88 eV to phonons, so the emission peaks at 0.72 eV. Of that relaxation, 0.17 eV is the correction for the cell's size, mostly for the ions' polarisation beyond it. The motion and its forces are only those within the cell. By the forces that set off that motion, the phonons' mean energy is 38 meV, and so the Huang–Rhys factor is 23. That makes the band 0.43 eV wide at half its height in the cold, and 0.55 eV at 300 K. The two states' parabolas cross 0.15 eV up, which is the classical barrier to capture without light. Any error in HSE06's gap passes into these energies. Stiff modes rule the phonons' mean energy, so the Huang–Rhys factor is a lower bound. This isn't the light of a transition within Pd's own d or f shells, which wasn't calculated. The electron is taken from its band's edge, though by this method it first traps itself in this crystal, by perhaps 0.21 eV, which would lower the zero-phonon line by as much. In our tests in GaN, this method's emission peaks were 0.15 to 0.9 eV too low.", "At a charge of +2, where it isn't stable, the last carriers may be the band's own, which only so small a cell holds near the defect. Each charge's spin was chosen at a k-point that splits degenerate levels, and in PBEsol unless another came close there, so a higher one may be the true one. Only the nearest neighbours are listed, so longer bonds may be left out. In such a compound of Pd, HSE06's gap may be too wide as well as too narrow, and the levels' depths err with it. The edges' error also passes into the formation energies of charged states, and of those with a shallow or localised carrier."]}, "run_times": {"this_property": ["Our DFT code, r²SCAN single point (20 atoms, 36 k-points): 16 s on 4 vCPUs (Intel Xeon).", "Our DFT code, HSE06 single point (20 atoms, 32 k-points): 1.9 min on 16 vCPUs (Intel Xeon).", "Our DFT code, r²SCAN single point with band energies (20 atoms, 72 k-points, bands at 4 k-points): 24 s on 4 vCPUs (Intel Xeon).", "Our DFT code, r²SCAN DFPT Γ-point phonons, permittivity and Born charges with their ground state (20 atoms, 75 k-points, further k-points of its own for the field's response): 82 s on 16 vCPUs (Intel Xeon).", "pydefect, finite-size charge corrections, 22 runs: 1 to 3 s each on 4 vCPUs (AMD EPYC), summing to 40 s.", "Our DFT code, r²SCAN single point, 6 runs (80 atoms, 1 k-point): from 26 s (charged cell) to 57 s on 4 vCPUs (Intel Xeon), summing to 4.1 min.", "Its runs, timed or not, include those on the perfect crystal, and any on an element, but not those behind its hull of competing phases."]}}